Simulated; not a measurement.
{"formula": "Ca2La2MgTi3O12", "space_group": "P1", "property": "infrared spectrum", "method": {"name": "r²SCAN, from the harmonic vibrations at Γ and the Born charges", "program": "dft", "known_error": "In our tests of r²SCAN on 200 measured infrared and Raman lines of 41 crystals, half of the frequencies were within 1.6% and nine in ten within 7%, soft ones worst, but no intensity was compared with a measurement."}, "notes": ["By symmetry, the optical modes are 57A, seen in both Raman and infrared spectra.", "Only a few kinds of bond are examined in naming a mode's motion, so it may also stretch others.", "The lines are at their harmonic, transverse frequencies. Stability away from Γ wasn't calculated. Intensities are areas, averaged over directions and for a mole of the formula as it's written. A relative one has the largest as 100. Only the main shares of the kinetic energy are given.", "The remaining notes are on the crystal's structure and ground state.", "The gap in r²SCAN is typically 20 to 30% too narrow, by our tests."], "caution": "The crystal's structure or ground state is in some doubt; see the notes after the results.", "structure": {"cell": {"a": 5.471, "b": 5.535, "c": 7.757, "alpha": 89.87, "beta": 89.9, "gamma": 89.79}, "sites": [["Ca", "1a", 0, 0, 0], ["Ca", "1a", 0.496, 0.4152, 0.4827], ["La", "1a", 0.0098, 0.9339, 0.4813], ["La", "1a", 0.5153, 0.4963, 0.0036], ["Mg", "1a", 0.505, 0.9598, 0.2416], ["Ti", "1a", 0.0053, 0.4599, 0.244], ["Ti", "1a", 0.0151, 0.4632, 0.7406], ["Ti", "1a", 0.5139, 0.9675, 0.7452], ["O", "1a", 0.0736, 0.4408, 0.9878], ["O", "1a", 0.2115, 0.1801, 0.2764], ["O", "1a", 0.2186, 0.1783, 0.7038], ["O", "1a", 0.2862, 0.6606, 0.2832], ["O", "1a", 0.2864, 0.6674, 0.6991], ["O", "1a", 0.4233, 0.94, 0.981], ["O", "1a", 0.5734, 0.9784, 0.5029], ["O", "1a", 0.7216, 0.2417, 0.7828], ["O", "1a", 0.7271, 0.2529, 0.2081], ["O", "1a", 0.7921, 0.7446, 0.7837], ["O", "1a", 0.8045, 0.7418, 0.2008], ["O", "1a", 0.9239, 0.4716, 0.4962]], "relaxed_in": "r²SCAN", "starting_structure": "a calculated one from the Materials Project"}, "values": {"infrared_active_lines": 57, "strongest_line_cm-1": 115, "its_intensity_km_per_mol": 4561, "total_intensity_km_per_mol": 28921, "highest_polar_longitudinal_frequency_cm-1": 774, "lines": [{"frequency_cm-1": 74, "symmetry": "A", "relative_intensity": 69, "raman_active": true, "kinetic_energy": "Ti 39%, La 35%, O 24%", "motion": "stretches Ti–O"}, {"frequency_cm-1": 95, "symmetry": "A", "relative_intensity": 20, "raman_active": true, "kinetic_energy": "La 65%, Ti 23%"}, {"frequency_cm-1": 102, "symmetry": "A", "relative_intensity": 14, "raman_active": true, "kinetic_energy": "La 73%"}, {"frequency_cm-1": 105, "symmetry": "A", "relative_intensity": 13, "raman_active": true, "kinetic_energy": "La 63%"}, {"frequency_cm-1": 115, "symmetry": "A", "relative_intensity": 100, "raman_active": true, "kinetic_energy": "Ti 47%, O 39%", "motion": "stretches Ti–O"}, {"frequency_cm-1": 128, "symmetry": "A", "relative_intensity": 28, "raman_active": true, "kinetic_energy": "O 56%, La 16%"}, {"frequency_cm-1": 146, "symmetry": "A", "relative_intensity": 21, "raman_active": true, "kinetic_energy": "O 55%, Ti 19%"}, {"frequency_cm-1": 154, "symmetry": "A", "relative_intensity": 2, "raman_active": true, "kinetic_energy": "Ca 67%"}, {"frequency_cm-1": 159, "symmetry": "A", "relative_intensity": 2, "raman_active": true, "kinetic_energy": "O 47%, Ca 23%, La 16%"}, {"frequency_cm-1": 162, "symmetry": "A", "relative_intensity": 6, "raman_active": true, "kinetic_energy": "O 34%, La 32%, Ti 24%"}, {"frequency_cm-1": 163, "symmetry": "A", "relative_intensity": 6, "raman_active": true, "kinetic_energy": "La 52%, O 20%, Ti 15%"}, {"frequency_cm-1": 165, "symmetry": "A", "relative_intensity": 9, "raman_active": true, "kinetic_energy": "O 47%, Ca 24%, Ti 15%"}, {"frequency_cm-1": 172, "symmetry": "A", "relative_intensity": 11, "raman_active": true, "kinetic_energy": "Ca 41%, O 31%, La 16%"}, {"frequency_cm-1": 173, "symmetry": "A", "relative_intensity": 3, "raman_active": true, "kinetic_energy": "Ca 39%, O 35%, Ti 17%"}, {"frequency_cm-1": 178, "symmetry": "A", "relative_intensity": 19, "raman_active": true, "kinetic_energy": "O 56%, Ca 18%"}, {"frequency_cm-1": 196, "symmetry": "A", "relative_intensity": 23, "raman_active": true, "kinetic_energy": "Ca 54%, O 30%"}, {"frequency_cm-1": 204, "symmetry": "A", "relative_intensity": 23, "raman_active": true, "kinetic_energy": "O 49%, Ca 43%"}, {"frequency_cm-1": 209, "symmetry": "A", "relative_intensity": 4, "raman_active": true, "kinetic_energy": "Ca 41%, O 31%, La 18%"}, {"frequency_cm-1": 231, "symmetry": "A", "relative_intensity": 18, "raman_active": true, "kinetic_energy": "O 41%, Ca 32%, Ti 19%"}, {"frequency_cm-1": 234, "symmetry": "A", "relative_intensity": 5, "raman_active": true, "kinetic_energy": "Ca 50%, O 40%"}, {"frequency_cm-1": 247, "symmetry": "A", "relative_intensity": 9, "raman_active": true, "kinetic_energy": "O 79%, Ti 15%"}, {"frequency_cm-1": 263, "symmetry": "A", "relative_intensity": 1, "raman_active": true, "kinetic_energy": "O 83%"}, {"frequency_cm-1": 271, "symmetry": "A", "relative_intensity": 5, "raman_active": true, "kinetic_energy": "O 82%"}, {"frequency_cm-1": 283, "symmetry": "A", "relative_intensity": 2, "raman_active": true, "kinetic_energy": "O 85%"}, {"frequency_cm-1": 295, "symmetry": "A", "relative_intensity": 27, "raman_active": true, "kinetic_energy": "O 62%, Ti 28%"}, {"frequency_cm-1": 297, "symmetry": "A", "relative_intensity": 12, "raman_active": true, "kinetic_energy": "O 46%, Mg 34%, Ti 18%"}, {"frequency_cm-1": 309, "symmetry": "A", "relative_intensity": 4, "raman_active": true, "kinetic_energy": "O 91%"}, {"frequency_cm-1": 321, "symmetry": "A", "relative_intensity": 4, "raman_active": true, "kinetic_energy": "O 86%"}, {"frequency_cm-1": 331, "symmetry": "A", "relative_intensity": 4, "raman_active": true, "kinetic_energy": "O 64%, Ti 22%"}, {"frequency_cm-1": 333, "symmetry": "A", "relative_intensity": 2, "raman_active": true, "kinetic_energy": "O 80%"}, {"frequency_cm-1": 342, "symmetry": "A", "relative_intensity": 0, "raman_active": true, "kinetic_energy": "O 96%"}, {"frequency_cm-1": 347, "symmetry": "A", "relative_intensity": 26, "raman_active": true, "kinetic_energy": "O 71%, Ti 16%"}, {"frequency_cm-1": 350, "symmetry": "A", "relative_intensity": 30, "raman_active": true, "kinetic_energy": "O 46%, Mg 33%, Ti 19%"}, {"frequency_cm-1": 369, "symmetry": "A", "relative_intensity": 1, "raman_active": true, "kinetic_energy": "O 85%"}, {"frequency_cm-1": 373, "symmetry": "A", "relative_intensity": 12, "raman_active": true, "kinetic_energy": "O 58%, Ti 29%"}, {"frequency_cm-1": 390, "symmetry": "A", "relative_intensity": 4, "raman_active": true, "kinetic_energy": "O 39%, Ti 33%, Mg 26%"}, {"frequency_cm-1": 399, "symmetry": "A", "relative_intensity": 3, "raman_active": true, "kinetic_energy": "Ti 46%, Mg 29%, O 25%"}, {"frequency_cm-1": 408, "symmetry": "A", "relative_intensity": 4, "raman_active": true, "kinetic_energy": "Ti 50%, Mg 35%"}, {"frequency_cm-1": 439, "symmetry": "A", "relative_intensity": 0, "raman_active": true, "kinetic_energy": "O 87%"}, {"frequency_cm-1": 445, "symmetry": "A", "relative_intensity": 2, "raman_active": true, "kinetic_energy": "O 71%"}, {"frequency_cm-1": 448, "symmetry": "A", "relative_intensity": 1, "raman_active": true, "kinetic_energy": "O 92%"}, {"frequency_cm-1": 461, "symmetry": "A", "relative_intensity": 0, "raman_active": true, "kinetic_energy": "O 73%"}, {"frequency_cm-1": 466, "symmetry": "A", "relative_intensity": 2, "raman_active": true, "kinetic_energy": "O 55%, Ti 28%"}, {"frequency_cm-1": 491, "symmetry": "A", "relative_intensity": 3, "raman_active": true, "kinetic_energy": "O 92%", "motion": "stretches Ti–O"}, {"frequency_cm-1": 494, "symmetry": "A", "relative_intensity": 3, "raman_active": true, "kinetic_energy": "O 89%"}, {"frequency_cm-1": 496, "symmetry": "A", "relative_intensity": 2, "raman_active": true, "kinetic_energy": "O 89%", "motion": "stretches Ti–O"}, {"frequency_cm-1": 506, "symmetry": "A", "relative_intensity": 1, "raman_active": true, "kinetic_energy": "O 89%", "motion": "stretches Ti–O"}, {"frequency_cm-1": 509, "symmetry": "A", "relative_intensity": 6, "raman_active": true, "kinetic_energy": "O 97%", "motion": "stretches Ti–O"}, {"frequency_cm-1": 520, "symmetry": "A", "relative_intensity": 2, "raman_active": true, "kinetic_energy": "O 95%", "motion": "stretches Ti–O"}, {"frequency_cm-1": 524, "symmetry": "A", "relative_intensity": 7, "raman_active": true, "kinetic_energy": "O 93%", "motion": "stretches Ti–O"}, {"frequency_cm-1": 539, "symmetry": "A", "relative_intensity": 0, "raman_active": true, "kinetic_energy": "O 79%, Ti 20%", "motion": "stretches Ti–O"}, {"frequency_cm-1": 566, "symmetry": "A", "relative_intensity": 21, "raman_active": true, "kinetic_energy": "O 87%", "motion": "stretches Ti–O"}, {"frequency_cm-1": 581, "symmetry": "A", "relative_intensity": 19, "raman_active": true, "kinetic_energy": "O 88%", "motion": "stretches Ti–O"}, {"frequency_cm-1": 620, "symmetry": "A", "relative_intensity": 19, "raman_active": true, "kinetic_energy": "O 70%, Ti 28%", "motion": "stretches Ti–O"}, {"frequency_cm-1": 690, "symmetry": "A", "relative_intensity": 0, "raman_active": true, "kinetic_energy": "O 98%", "motion": "stretches Ti–O"}, {"frequency_cm-1": 733, "symmetry": "A", "relative_intensity": 0, "raman_active": true, "kinetic_energy": "O 99%", "motion": "stretches Ti–O"}, {"frequency_cm-1": 773, "symmetry": "A", "relative_intensity": 0, "raman_active": true, "kinetic_energy": "O 99%", "motion": "stretches Ti–O"}]}, "ground_state": {"method": "r²SCAN", "program": "dft", "energy_above_hull_meV_per_atom": 14, "magnetic_order": "none"}, "notes_on_the_results": {"notes": ["The Born charges, as means over directions and each element's atoms, are 2.47 for Ca, 4.28 for La, 2.50 for Mg, 5.90 for Ti and −2.81 for O. A line's dipole needn't follow from the mean Born charges, since their principal values run from −5.02 to −1.60 for O.", "The remaining notes are on the crystal's structure and ground state.", "Learned potentials relaxed some other structures of this formula and put them higher, and DFT didn't calculate them, so one may still be lower."]}, "run_times": {"this_property": ["r²SCAN DFPT Γ-point phonons, permittivity and Born charges with their ground state (20 atoms, 64 k-points, further k-points of its own for the field's response): 2.1 min on 16 vCPUs (Intel Xeon)."]}}